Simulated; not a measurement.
{"series": "Core levels after adsorption of trimethylsilyl compounds, Me3SiX, on bare hexagonal La₂O₃(0001)", "what_changes": "the group X", "about": "These values are gathered from the members' own records, and the series may have further members that aren't given here. A pair of members is compared in the methods that have both. The methods disagree on it if two put it in opposite orders, each by more than any stated margin, and it's otherwise too close to tell if one is within that margin. Signs are counted likewise. A percentage is null where the mean size is within the margin. Agreement between methods doesn't show that they're right.", "quantities": [{"quantity": "Si 2p3/2 binding energy from the clean face's vacuum level, in eV", "methods_and_checks": ["Plane-wave PAW DFT in VASP 6.6.1, as the difference of total energies with and without a core hole, corrected on a surface for the hole's periodic images. Each functional takes the same structure, which r²SCAN+rVV10 in our DFT code relaxed, mostly from a learned potential's proposal. Each element's binding energies are tied to one measured line, so the functionals' agreement on their size shows little, and it's their changes between members that test them. The runs have a frozen core, and on our test molecules r²SCAN's 2p shifts of Al, Si, P and S were on average 6 to 7% larger than all-electron PySCF's, by up to 0.6 eV, and some metals' were off by as large a share or more. A small shift whose initial- and final-state parts nearly cancel can be off by a larger one. A member with unlike atoms of an element gives the sort that its note names. Unless the quantity names an element, that atom can be of another element from one member to the next, as the one that binds comes first. Outside metals each face has its own zero, its vacuum level, so a change of binding energy between faces includes that of their potentials, and spectra wouldn't show it as it stands. Members can differ in their site and coverage, and their own records have the known errors."], "members": [{"member": "SiMe3Cl", "note": "2p3/2 of Si in SiMe3Cl, bonded to 3 C and Cl; its own record has a doubt; its sort is unchecked against measurements. Its energy was slow to settle, as La₂O₃'s is without a hole too.", "r²SCAN": 106.43, "HSE06": 106.5, "PBEsol": 106.33}, {"member": "SiMe3(NMe2)", "note": "2p3/2 of Si in SiMe3(NMe2), bonded to N and 3 C; its own record has a doubt; its sort is unchecked against measurements. Its energy was slow to settle, as La₂O₃'s is without a hole too.", "r²SCAN": 105.57, "HSE06": 105.62, "PBEsol": 105.51}, {"member": "SiMe3(NHSiMe3)", "note": "2p3/2 of Si in SiMe3(NHSiMe3), bonded to N and 3 C; its own record has a doubt; its sort is unchecked against measurements. Its energy was slow to settle, as La₂O₃'s is without a hole too.", "r²SCAN": 105.46, "HSE06": 105.5, "PBEsol": 105.38}], "agreement": {"margin": 0.1, "all methods": {"on_each_member's_sign": {"agree": 3, "disagree": 0}, "on_each_pair's_order": {"agree": 3, "disagree": 0}}, "HSE06 against r²SCAN": {"on_each_member's_sign": {"agree": 3, "disagree": 0}, "on_each_pair's_order": {"agree": 3, "disagree": 0}, "mean_difference": 0.0533, "mean_absolute_difference_as_percent_of_the_mean_size": 0.1, "mean_absolute_difference_in_changes_between_members_as_percent_of_their_mean_size": 3.1}, "PBEsol against r²SCAN": {"on_each_member's_sign": {"agree": 3, "disagree": 0}, "on_each_pair's_order": {"agree": 3, "disagree": 0}, "mean_difference": -0.08, "mean_absolute_difference_as_percent_of_the_mean_size": 0.1, "mean_absolute_difference_in_changes_between_members_as_percent_of_their_mean_size": 4.1}}}, {"quantity": "shift of the named atom's line from the free molecule's, in eV", "methods_and_checks": ["Plane-wave PAW DFT in VASP 6.6.1, as the difference of total energies with and without a core hole, corrected on a surface for the hole's periodic images. Each functional takes the same structure, which r²SCAN+rVV10 in our DFT code relaxed, mostly from a learned potential's proposal. Each element's binding energies are tied to one measured line, so the functionals' agreement on their size shows little, and it's their changes between members that test them. The runs have a frozen core, and on our test molecules r²SCAN's 2p shifts of Al, Si, P and S were on average 6 to 7% larger than all-electron PySCF's, by up to 0.6 eV, and some metals' were off by as large a share or more. A small shift whose initial- and final-state parts nearly cancel can be off by a larger one. A member with unlike atoms of an element gives the sort that its note names. Unless the quantity names an element, that atom can be of another element from one member to the next, as the one that binds comes first. Outside metals each face has its own zero, its vacuum level, so a change of binding energy between faces includes that of their potentials, and spectra wouldn't show it as it stands. Members can differ in their site and coverage, and their own records have the known errors."], "members": [{"member": "SiMe3Cl", "note": "2p3/2 of Si in SiMe3Cl, bonded to 3 C and Cl; counted from free SiMe3Cl's Si bonded to 3 C and Cl; its own record has a doubt; its sort is unchecked against measurements. Its energy was slow to settle, as La₂O₃'s is without a hole too.", "r²SCAN": -0.49, "HSE06": -0.45, "PBEsol": -0.57}, {"member": "SiMe3(NMe2)", "note": "2p3/2 of Si in SiMe3(NMe2), bonded to N and 3 C; counted from free SiMe3(NMe2)'s Si bonded to N and 3 C; its own record has a doubt; its sort is unchecked against measurements. Its energy was slow to settle, as La₂O₃'s is without a hole too.", "r²SCAN": -0.28, "HSE06": -0.26, "PBEsol": -0.35}, {"member": "SiMe3(NHSiMe3)", "note": "2p3/2 of Si in SiMe3(NHSiMe3), bonded to N and 3 C; counted from free SiMe3(NHSiMe3)'s Si bonded to N and 3 C; its own record has a doubt; its sort is unchecked against measurements. Its energy was slow to settle, as La₂O₃'s is without a hole too.", "r²SCAN": -0.43, "HSE06": -0.41, "PBEsol": -0.51}], "agreement": {"margin": 0.1, "all methods": {"on_each_member's_sign": {"agree": 3, "disagree": 0}, "on_each_pair's_order": {"agree": 2, "disagree": 0, "too_close_to_tell": 1}}, "HSE06 against r²SCAN": {"on_each_member's_sign": {"agree": 3, "disagree": 0}, "on_each_pair's_order": {"agree": 2, "disagree": 0, "too_close_to_tell": 1}, "mean_difference": 0.0267, "mean_absolute_difference_as_percent_of_the_mean_size": 6.7, "mean_absolute_difference_in_changes_between_members_as_percent_of_their_mean_size": 9.5}, "PBEsol against r²SCAN": {"on_each_member's_sign": {"agree": 3, "disagree": 0}, "on_each_pair's_order": {"agree": 2, "disagree": 0, "too_close_to_tell": 1}, "mean_difference": -0.0767, "mean_absolute_difference_as_percent_of_the_mean_size": 19.2, "mean_absolute_difference_in_changes_between_members_as_percent_of_their_mean_size": 4.8}}}, {"quantity": "C 1s binding energy from the clean face's vacuum level, in eV", "methods_and_checks": ["Plane-wave PAW DFT in VASP 6.6.1, as the difference of total energies with and without a core hole, corrected on a surface for the hole's periodic images. Each functional takes the same structure, which r²SCAN+rVV10 in our DFT code relaxed, mostly from a learned potential's proposal. Each element's binding energies are tied to one measured line, so the functionals' agreement on their size shows little, and it's their changes between members that test them. The runs have a frozen core, and on our test molecules r²SCAN's 2p shifts of Al, Si, P and S were on average 6 to 7% larger than all-electron PySCF's, by up to 0.6 eV, and some metals' were off by as large a share or more. A small shift whose initial- and final-state parts nearly cancel can be off by a larger one. A member with unlike atoms of an element gives the sort that its note names. Unless the quantity names an element, that atom can be of another element from one member to the next, as the one that binds comes first. Outside metals each face has its own zero, its vacuum level, so a change of binding energy between faces includes that of their potentials, and spectra wouldn't show it as it stands. Members can differ in their site and coverage, and their own records have the known errors."], "members": [{"member": "SiMe3Cl", "note": "1s of C in SiMe3Cl, bonded to 3 H and Si; its own record has a doubt; its sort is unchecked against measurements. Its energy was slow to settle, as La₂O₃'s is without a hole too.", "r²SCAN": 289.35, "HSE06": 289.41, "PBEsol": 289.31}, {"member": "SiMe3(NMe2)", "note": "1s of C in SiMe3(NMe2), bonded to 3 H and Si; its own record has a doubt; its sort is unchecked against measurements. Its energy was slow to settle, as La₂O₃'s is without a hole too.", "r²SCAN": 288.96, "HSE06": 289.02, "PBEsol": 288.95}, {"member": "SiMe3(NHSiMe3)", "note": "1s of C in SiMe3(NHSiMe3), bonded to 3 H and Si; its own record has a doubt; its sort is unchecked against measurements. Its energy was slow to settle, as La₂O₃'s is without a hole too.", "r²SCAN": 289.15, "HSE06": 289.2, "PBEsol": 289.14}], "agreement": {"margin": 0.1, "all methods": {"on_each_member's_sign": {"agree": 3, "disagree": 0}, "on_each_pair's_order": {"agree": 3, "disagree": 0}}, "HSE06 against r²SCAN": {"on_each_member's_sign": {"agree": 3, "disagree": 0}, "on_each_pair's_order": {"agree": 3, "disagree": 0}, "mean_difference": 0.0567, "mean_absolute_difference_as_percent_of_the_mean_size": 0.0, "mean_absolute_difference_in_changes_between_members_as_percent_of_their_mean_size": 2.6}, "PBEsol against r²SCAN": {"on_each_member's_sign": {"agree": 3, "disagree": 0}, "on_each_pair's_order": {"agree": 3, "disagree": 0}, "mean_difference": -0.02, "mean_absolute_difference_as_percent_of_the_mean_size": 0.0, "mean_absolute_difference_in_changes_between_members_as_percent_of_their_mean_size": 7.7}}}, {"quantity": "N 1s binding energy from the clean face's vacuum level, in eV", "methods_and_checks": ["Plane-wave PAW DFT in VASP 6.6.1, as the difference of total energies with and without a core hole, corrected on a surface for the hole's periodic images. Each functional takes the same structure, which r²SCAN+rVV10 in our DFT code relaxed, mostly from a learned potential's proposal. Each element's binding energies are tied to one measured line, so the functionals' agreement on their size shows little, and it's their changes between members that test them. The runs have a frozen core, and on our test molecules r²SCAN's 2p shifts of Al, Si, P and S were on average 6 to 7% larger than all-electron PySCF's, by up to 0.6 eV, and some metals' were off by as large a share or more. A small shift whose initial- and final-state parts nearly cancel can be off by a larger one. A member with unlike atoms of an element gives the sort that its note names. Unless the quantity names an element, that atom can be of another element from one member to the next, as the one that binds comes first. Outside metals each face has its own zero, its vacuum level, so a change of binding energy between faces includes that of their potentials, and spectra wouldn't show it as it stands. Members can differ in their site and coverage, and their own records have the known errors."], "members": [{"member": "SiMe3(NMe2)", "note": "1s of N in SiMe3(NMe2), bonded to 2 C and Si, and to La of the surface; its own record has a doubt; its sort is unchecked against measurements. Its energy was slow to settle, as La₂O₃'s is without a hole too.", "r²SCAN": 403.55, "HSE06": 403.63, "PBEsol": 403.64}, {"member": "SiMe3(NHSiMe3)", "note": "1s of N in SiMe3(NHSiMe3), bonded to H and 2 Si, and to La of the surface; its own record has a doubt; its sort is unchecked against measurements. Its energy was slow to settle, as La₂O₃'s is without a hole too.", "r²SCAN": 402.73, "HSE06": 402.76, "PBEsol": 402.73}], "agreement": {"margin": 0.1, "all methods": {"on_each_member's_sign": {"agree": 2, "disagree": 0}, "on_each_pair's_order": {"agree": 1, "disagree": 0}}, "HSE06 against r²SCAN": {"on_each_member's_sign": {"agree": 2, "disagree": 0}, "on_each_pair's_order": {"agree": 1, "disagree": 0}, "mean_difference": 0.055, "mean_absolute_difference_as_percent_of_the_mean_size": 0.0, "mean_absolute_difference_in_changes_between_members_as_percent_of_their_mean_size": 6.1}, "PBEsol against r²SCAN": {"on_each_member's_sign": {"agree": 2, "disagree": 0}, "on_each_pair's_order": {"agree": 1, "disagree": 0}, "mean_difference": 0.045, "mean_absolute_difference_as_percent_of_the_mean_size": 0.0, "mean_absolute_difference_in_changes_between_members_as_percent_of_their_mean_size": 11.0}}}]}